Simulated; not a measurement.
{"material": "amorphous Sn₆₄Zn₃₆ oxide", "nominal_atomic_percent": {"O": 62.12, "Sn": 24.24, "Zn": 13.64}, "how_its_cells_were_made": "The learned potential PET-MAD-S 1.6 cooled 6 melts of about 99 atoms (starting temperature 3200 to 4000 K) at 72 to 210 K/ps, with its pressure corrected to DFT's, to 45% of their starting temperature, and then to 300 K in a few ps. VASP, in r²SCAN+rVV10 without spin, then relaxed each glass's atoms and volume at 0 K. Springs kept the hot anions from pairing. So fast a quench leaves more disorder than a real glass has, and the composition may really crystallise or unmix.", "cell": "Number 3 of 6. One cell's values scatter about the glass's.", "atoms_in_the_cell": {"O": 62, "Sn": 24, "Zn": 14}, "structure": {"method": "A learned potential's quench, last relaxed in r²SCAN+rVV10 by our DFT code.", "cubic_cell_side_angstrom": 10.683, "positions_angstrom": {"O": [[3.71, 3.31, 4.6], [1.75, 9.82, 7.84], [0.54, 3.89, 7.46], [3.63, 8.3, 6.2], [8.36, 3.5, 1.62], [0.13, 2.29, 1.34], [9.19, 5.23, 5.57], [2.84, 2.88, 2.02], [6.12, 9.36, 6.4], [3.42, 8.45, 3.18], [8.38, 3.26, 7.49], [9.93, 0.6, 9.41], [4.46, 0.33, 4.3], [6.71, 1.2, 9.61], [7.78, 0.66, 6.79], [5.7, 1.99, 1.71], [7.01, 10.3, 3.65], [2.13, 0.52, 5.59], [3.76, 10.51, 1.6], [2.73, 5.5, 1.89], [3.9, 7.7, 0.64], [8.67, 8.02, 2.54], [0.99, 7.74, 1.65], [0.12, 4.75, 2.57], [1.39, 10.35, 0.3], [3.72, 4.72, 10.03], [6.23, 4.02, 10.5], [4.74, 10.03, 9.39], [7.08, 8.95, 8.99], [9.77, 10.61, 4.7], [1.58, 7.91, 9.6], [9.04, 5.83, 0.45], [1.47, 0.59, 2.71], [1.01, 4.96, 10.34], [9.17, 3.11, 9.94], [6.41, 3.47, 5.32], [7.17, 6.46, 7.9], [3.76, 1.96, 10.44], [6.37, 6.63, 0.08], [9.81, 9.26, 7.53], [1.04, 7.71, 6.42], [5.36, 4.91, 2.19], [1.0, 2.73, 4.27], [6.32, 6.2, 5.38], [3.01, 3.1, 7.32], [9.86, 6.25, 8.19], [8.82, 2.49, 4.07], [9.54, 8.52, 10.17], [5.78, 4.14, 7.76], [1.29, 5.65, 4.86], [3.77, 6.07, 4.21], [4.58, 7.32, 8.54], [10.54, 1.39, 6.72], [2.22, 5.84, 7.65], [8.86, 0.68, 1.99], [1.18, 8.96, 4.21], [1.34, 2.4, 9.52], [6.21, 9.69, 1.07], [8.46, 8.09, 5.48], [5.86, 7.81, 3.08], [7.72, 5.43, 3.14], [4.9, 1.05, 7.08]], "Sn": [[1.91, 1.58, 0.64], [10.23, 2.36, 8.42], [6.3, 10.63, 8.03], [2.18, 4.18, 8.83], [1.97, 4.35, 3.41], [0.56, 9.93, 6.06], [8.67, 7.77, 8.46], [2.62, 7.83, 7.94], [5.47, 8.29, 10.18], [10.37, 1.4, 3.29], [7.88, 9.96, 5.4], [0.25, 5.76, 6.65], [7.28, 5.17, 1.16], [4.46, 3.57, 0.88], [2.36, 7.44, 4.8], [4.76, 2.92, 6.43], [7.58, 7.16, 3.99], [0.36, 9.59, 9.34], [10.18, 4.19, 0.73], [5.2, 0.64, 0.25], [7.43, 4.89, 6.61], [5.13, 9.76, 2.98], [1.91, 9.39, 2.15], [4.27, 6.71, 2.33]], "Zn": [[5.4, 5.49, 9.19], [9.31, 4.43, 3.76], [1.92, 6.58, 0.34], [9.85, 7.46, 1.13], [2.96, 1.48, 3.87], [8.02, 9.66, 1.98], [9.14, 1.36, 0.27], [8.75, 2.12, 5.94], [7.2, 3.04, 9.12], [7.41, 2.08, 2.63], [5.29, 4.71, 4.25], [5.64, 7.5, 6.77], [1.56, 2.34, 6.19], [3.87, 10.35, 6.04]]}}, "density": {"method": "The volume that VASP's r²SCAN+rVV10 gave after the learned potential's quench.", "known_error": "It was 4% from the measured density (root mean square) in 45 oxide glasses and dense films.", "g_per_cm3": 6.48}, "thermal_conductivity": {"method": "Calculated by the harmonic theory of Allen and Feldman, in r²SCAN+rVV10 without spin, by our plane-wave PAW DFT code. That relaxed the cell's atoms again at its volume, to 0.003 eV/Å, and found its force constants by perturbation theory, at 500 eV and Γ. They were interpolated to 4×4×4 wavevectors, with the long-ranged forces of the Born charges. A mode's diffusivity sums its couplings to the others by the heat flux, and we gave that sum's delta function a Gaussian's standard deviation of 1.1 meV, which is four spacings of the lower half of the modes. The modes have Bose–Einstein statistics, and the structure is frozen at every temperature. Anharmonicity, the long free paths of sound waves, any electrons' heat and a film's interfaces are left out.", "known_error": "It usually reads low, and it failed its check on films. For about 55 bulk oxide glasses at room temperature, it gave a median 0.8 of the measured value, and 0.65 to 1.1 for eight in ten. About a quarter of those were measured as diffusivities, which we multiplied by our own heat capacities. For 19 oxide and nitride films the median was 0.8 too, but that range was 0.5 to 1.6, and it predicted the changes between one laboratory's films no better than assuming none. In–Zn and In–Ga–Zn oxides read 0.45 to 0.75, and no oxide of Hf or Zr could be checked. Other temperatures are nearly unchecked, and the cold values can be much lower still, as Si₃N₄'s was at 100 K.", "at_300_k_w_per_m_k": 0.846, "along_x_y_and_z_at_300_k_w_per_m_k": [0.805, 0.863, 0.868], "by_temperature_w_per_m_k": {"100 K": 0.45, "150 K": 0.606, "200 K": 0.716, "250 K": 0.792, "300 K": 0.846, "400 K": 0.91, "500 K": 0.945, "600 K": 0.966}}, "dielectric_response": {"method": "Perturbation theory in r²SCAN+rVV10 by our DFT code, on a shifted 2×2×2 mesh, with the ions' part from the harmonic modes at Γ. One soft mode can dominate that part in a cell.", "known_error": "These weren't themselves checked against measurements. In 356 oxide cells both constants were a median 2% above those of a method in VASP, whose static constant erred by about 25% against measured oxides. That one was 1.6 to 1.8 times too high for five of nine films with much La or Zr, and only 0.4 to 0.6 of the four highest measured constants, those of Nb₂O₅, SrTa₂O₆, LaLuO₃ and a bismuth borate.", "electronic_dielectric_constant": 4.32, "static_dielectric_constant": 15.3, "mean_born_charges_e": {"O": -2.09, "Sn": 4.08, "Zn": 2.24}}, "notes_on_the_results": {"remarks": ["1 of the 6 melts showed Bragg peaks at first, and ended amorphous only when cooled again, faster."]}, "run_times": ["r²SCAN+rVV10 relaxation, perturbation theory with a field and Allen–Feldman sums in our DFT code (100 atoms): 670 s on 16 vCPUs (AMD EPYC)."]}